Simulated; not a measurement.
{"formula": "MgZnSe2", "space_group": "I-42d", "property": "self-trapping of a carrier as a small polaron", "of": {"carrier": "hole"}, "method": {"name": "r²SCAN+rVV10 supercell at one k-point, searched from several distortions in PBEsol, with the carrier's self-interaction avoided by taking its energy from an orbital of the distorted, neutral cell and its forces from a run with a twentieth of it, and corrected for the cell's size", "program": "VASP 6.6.1, with our DFT code for the permittivities, and pydefect 0.10.1 for the correction", "known_error": "In 34 cases in oxides and halides, of which only three were free holes, it agreed with measurement on whether a carrier traps itself."}, "notes": ["A starting distortion around a single atom was calculated for Se, and for no other element.", "The remaining notes are on the crystal's structure and ground state.", "The gap in r²SCAN+rVV10 is typically 20 to 30% too narrow, by our tests."], "caution": "Some of these results are doubtful; see the notes after them.", "structure": {"cell": {"a": 5.8, "c": 11.514}, "sites": [["Mg", "4a", 0, 0, 0], ["Zn", "4b", 0, 0, 0.5], ["Se", "8d", 0.2657, 0.25, 0.125]], "relaxed_in": "r²SCAN+rVV10", "starting_structure": "a calculated one from the Alexandria database"}, "values": {"trapping_energy_eV": 0.0}, "ground_state": {"method": "r²SCAN+rVV10", "program": "our DFT code", "energy_above_hull_meV_per_atom": 25, "magnetic_order": "none"}, "notes_on_the_results": {"notes": ["The supercell has 48 atoms, and its images lie 10.8 Å apart. In that cell, at one mean-value k-point, away from Γ, VASP relaxed three starting distortions with PBEsol, and then with r²SCAN+rVV10 the lowest that stayed localised and the likeliest that didn't. In r²SCAN+rVV10, at that k-point, the undistorted cell's highest filled orbital is 84% on Se and 13% on Zn, counting only what lies within spheres about the atoms.", "No self-trapped hole was found. Held on a single Se (one with 2 Mg and 2 Zn neighbours), it costs 0.22 eV more than a free hole at the valence-band top, and is on the verge of spreading out. So the trapping energy is given as 0. A large polaron, wider than the cell, isn't ruled out.", "Another form of this crystal is 1 meV per atom lower, so this one may be unstable to a distortion that this supercell can't hold."]}, "run_times": {"this_property": ["Our DFT code, r²SCAN single point, 2 runs (8 atoms): 7 s (75 k-points) and 12 s (200 k-points) on 4 vCPUs (AMD EPYC).", "Our DFT code, r²SCAN single point with band energies, 2 runs (8 atoms, 75 k-points): 9 s (bands at 3 k-points) and 16 s (bands at 49 k-points) on 4 vCPUs (AMD EPYC).", "Our DFT code, r²SCAN DFPT Γ-point phonons, permittivity and Born charges with their ground state (8 atoms, 75 k-points, further k-points of its own for the field's response): 28 s on 16 vCPUs (AMD EPYC).", "pydefect, finite-size charge corrections, 4 runs: 3 to 5 s each on 4 vCPUs (AMD EPYC), summing to 15 s."]}}